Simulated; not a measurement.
{"formula": "SiC", "space_group": "P3m1", "property": "piezoelectric response", "method": {"name": "r²SCAN, from the Berry phases and stresses of strained cells, the Born charges and the vibrations at Γ, at 0 K", "program": "our DFT code", "known_error": "In our tests of r²SCAN on three crystals like wurtzite, d₃₃ was 2 to 20% from the measured one, and a soft crystal's coefficients, or those whose electrons' and atoms' parts largely cancel, can be much further off."}, "notes": ["The coefficients are the independent ones of one domain, in Voigt's notation, with x along a and y in the plane of a and b. e is for a held strain, and d for a free crystal.", "The remaining notes are on the crystal's structure and ground state.", "The gap in r²SCAN is typically 20 to 30% too narrow, by our tests."], "caution": "Some of these results are doubtful; see the notes after them.", "values": {"largest_longitudinal_e_C_per_m2": 0.03, "largest_longitudinal_d_pC_per_N": 0.1, "largest_shear_d_pC_per_N": 0.2, "size_of_hydrostatic_d_pC_per_N": 0.0, "largest_longitudinal_g_mV_m_per_N": 0.8, "largest_thickness_coupling_k2_percent": 0.0, "largest_shear_thickness_coupling_k2_percent": 0.0, "largest_clamped_film_e31f_C_per_m2": 0.02, "largest_harvesting_figure_GPa": 0.0, "e_C_per_m2": {"e15": 0.03, "e22": 0.0, "e31": 0.0, "e33": 0.02}, "d_pC_per_N": {"d15": 0.2, "d22": 0.0, "d31": 0.0, "d33": 0.0}, "elastic_constants_GPa": {"C11": 523, "C12": 111, "C13": 52.1, "C33": 576, "C44": 175, "C14": -0.1}}, "structure": {"cell": {"a": 3.079, "c": 35.243}, "sites": [["Si", "1a", 0, 0, 0], ["Si", "1a", 0, 0, 0.143], ["Si", "1a", 0, 0, 0.3572], ["Si", "1a", 0, 0, 0.5714], ["Si", "1a", 0, 0, 0.7143], ["Si", "1b", "1/3", "2/3", 0.0715], ["Si", "1b", "1/3", "2/3", 0.2857], ["Si", "1b", "1/3", "2/3", 0.4286], ["Si", "1b", "1/3", "2/3", 0.6429], ["Si", "1b", "1/3", "2/3", 0.8572], ["Si", "1c", "2/3", "1/3", 0.2143], ["Si", "1c", "2/3", "1/3", 0.5], ["Si", "1c", "2/3", "1/3", 0.7857], ["Si", "1c", "2/3", "1/3", 0.9286], ["C", "1a", 0, 0, 0.0536], ["C", "1a", 0, 0, 0.1965], ["C", "1a", 0, 0, 0.4109], ["C", "1a", 0, 0, 0.6249], ["C", "1a", 0, 0, 0.7679], ["C", "1b", "1/3", "2/3", 0.1252], ["C", "1b", "1/3", "2/3", 0.3392], ["C", "1b", "1/3", "2/3", 0.4822], ["C", "1b", "1/3", "2/3", 0.6966], ["C", "1b", "1/3", "2/3", 0.9109], ["C", "1c", "2/3", "1/3", 0.2679], ["C", "1c", "2/3", "1/3", 0.5536], ["C", "1c", "2/3", "1/3", 0.8392], ["C", "1c", "2/3", "1/3", 0.9822]], "relaxed_in": "r²SCAN", "starting_structure": "a measured one from the Crystallography Open Database"}, "ground_state": {"method": "r²SCAN", "program": "our DFT code", "energy_above_hull_meV_per_atom": 0, "magnetic_order": "none"}, "notes_on_the_results": {"notes": ["The longitudinal e is largest in size along any direction 44° from c, at +0.03 C/m². Of that, +0.20 comes from the electrons with the atoms held, and −0.17 from the atoms' shifts, to which the vibration at 800 cm⁻¹ (70% C and 30% Si, by kinetic energy) gives −0.35.", "A plate's most nearly longitudinal thickness vibration has a coupling k² of under 0.1%, however the plate is cut. A shear thickness vibration's k² is under 0.1% in any cut.", "In a film that its substrate holds in the plane, the transverse coefficient e₃₁,f, which is the charge on its faces for a stretch in the plane, is up to 0.02 C/m² in size, with the film's normal along any direction 59° from c. The harvesting figure e₃₁,f²/ε is under 0.1 GPa.", "In size, the largest longitudinal d is 0.1 pC/N, along any direction 49° from c. The largest voltage coefficient g of a plate with electrodes on its faces, which is d over the free crystal's permittivity, both along its normal, is 0.8 mV m/N, along any direction 50° from c. The largest shear coefficient of any cut is 0.2 pC/N in size, with the field along any direction normal to c, and the shear in a plane that contains the field. The hydrostatic coefficient, which is the polarisation that an equal pressure on all sides gives, is 0.0 pC/N in size. For a field along the polar axis, in whichever sense gives the larger result, the least of the three principal strain coefficients is 0.0 pC/N. That is no further from zero than its error of 0.8 pC/N, so its sign isn't settled.", "No total e here reaches 0.1 C/m², and two programs' values can differ by 0.02 C/m², so e and the figures that follow from it are rough.", "The remaining notes are on the crystal's structure and ground state.", "Another structure of this formula is level with the crystal within the error of its estimate. The estimate rests on a stored DFT result in VASP's r²SCAN, shifted by a fit to the scale of our DFT code's r²SCAN. Only the shift depends on a structure that a learned potential relaxed."]}, "run_times": {"this_property": ["Our DFT code, r²SCAN DFPT Γ-point phonons, permittivity and Born charges with their ground state (28 atoms, 64 k-points, further k-points of its own for the field's response): 78 s on 16 vCPUs (AMD EPYC).", "Our DFT code, r²SCAN single point with Berry-phase polarisation, 5 runs (28 atoms, 64 k-points): 25 to 42 s each on 4 vCPUs (AMD EPYC), summing to 3.1 min.", "Together these used 33 vCPU-minutes."]}}